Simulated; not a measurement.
{"formula": "W0.75Nb0.25", "space_group": "Im-3m", "property": "random alloy", "of": {"alloy": "W1-xNbx", "x": 0.25}, "method": {"name": "r²SCAN on a special quasirandom cell of 60 atoms, at 0 K and without the entropy of mixing", "program": "The DFT code, and icet 4.0 for the arrangement", "known_error": "In our tests on six alloys of two metals, the mixing energy missed the measured or fitted one by 17 meV per atom on average, and by 48 in Cu–Au."}, "notes": ["Neither end member was found to have moments, and the cell was calculated without spin.", "The distances are means over each shared site's 8 nearest atoms.", "The formation energy is relative to bcc Nb and bcc W."], "values": {"mixing_energy_meV_per_atom": -47.3, "interaction_parameter_eV_per_shared_site": -0.252, "formation_energy_eV_per_atom": -0.047, "density_g_per_cm3": 16.38, "volume_Å3_per_atom": 16.34, "volume_above_vegards_law_percent": -0.5, "mean_nearest_neighbour_distances_Å": {"W–W": 2.76, "W–Nb": 2.78, "Nb–Nb": 2.79}}, "structure": {"cell": {"a": 3.197}, "sites": [[{"W": 0.75, "Nb": 0.25}, "2a", 0, 0, 0]], "relaxed_in": "r²SCAN", "starting_structure": "one between the relaxed W and Nb, both begun in the structure of W, which is a measured one from the Crystallography Open Database"}, "ground_state": {"method": "r²SCAN", "program": "dft", "energy_above_hull_meV_per_atom": 14}, "notes_on_the_results": {"notes": ["Among measured and predicted phases the hull is of NbW3 (Fm-3m), and lies 61 meV per atom below the end members in this structure, from which the mixing energy is taken.", "The mixing energy takes the end members on their usual meshes, and would be −48.7 meV per atom with them on the cell's own k-points. In our tests on small cells of metals, the k-points left errors of up to 4 meV per atom in the mixing energy.", "The structure is the supercell's average, in W's symmetry, and the atoms lie up to 0.05 Å from its sites. A learned potential took the relaxation's first steps, and DFT finished it.", "The crystal lies 14 meV per atom above another structure of this formula, one built by analogy with a form of TaW₃, in space group Fm-3m. That structure has a formation energy of −0.062 eV per atom and 16.3 Å³ per atom, and is listed with 4 atoms in its primitive cell. On its own mesh of k-points, that structure's gap is zero in r²SCAN."]}, "run_times": {"this_property": ["r²SCAN single point, 12 runs: from 1 s (1 atom, 9×9×9 k-mesh, spin-polarised) to 19 s (1 atom, 6,000 k-points) on 4 vCPUs, summing to 60 s.", "r²SCAN single point (60 atoms, 100 k-points): 10 min on 16 vCPUs (AMD EPYC).", "r²SCAN relaxation, 4 runs (1 atom): from 4 s (18×18×18 k-mesh, 4 steps) to 20 s (24×24×24 k-mesh, 4 steps) on 4 vCPUs, summing to 36 s.", "r²SCAN relaxation (60 atoms, 48 k-points, 5 steps): 27 min on 16 vCPUs (AMD EPYC).", "r²SCAN single point with band energies, 2 runs (1 atom, 14×14×14 k-mesh): 2 s (bands at 413 k-points) and 3 s (bands at 376 k-points) on 4 vCPUs.", "r²SCAN single point with density of states (1 atom, 21×21×21 k-mesh): 2 s on 4 vCPUs (Intel Xeon 6975P-C).", "r²SCAN+SOC single point with density of states (1 atom, 21×21×21 k-mesh): 7 s on 4 vCPUs (AMD EPYC 9R45).", "The learned potential PET-MAD, first guess at the structure, which DFT may not use (1 atom): 11 s on 4 vCPUs (AMD EPYC).", "The learned potential PET-MAD, relaxations of the shaken end members, with the choice of their supercell (60 atoms): 55 s on 4 vCPUs (AMD EPYC).", "icet and the learned potential PET-MAD, search for a special quasirandom structure, and its relaxation to start DFT from (60 atoms): 23 s on 4 vCPUs (AMD EPYC).", "Together these used 10 vCPU-hours.", "Of these, the runs added for a random alloy's supercell used 10 vCPU-hours.", "Its runs, timed or not, include those on its pure end members."]}}